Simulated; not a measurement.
{"formula": "Y3Ir2Ge3", "space_group": "Cmcm", "property": "pair of antisites", "of": {"defect": "Ge and Ir on each other's sites", "charge": 0}, "method": {"name": "r²SCAN supercell, relaxed in a fixed cell", "program": "dft", "known_error": "It wasn't checked against measurement; in our tests larger cells changed it by up to 0.52 eV, and may change it by more where the two atoms aren't neighbours or leave their sites."}, "notes": ["Two nearby atoms of unlike elements, from among Ge, Ir and Y, were exchanged in a supercell of 80 atoms that repeats every 10.5 Å, and all atoms were relaxed in the fixed cell.", "An element's sites are numbered in the order in which the structure lists them.", "The values leave out spin–orbit coupling."], "values": {"energy_to_exchange_two_nearby_atoms_eV": 1.46}, "structure": {"cell": {"a": 4.296, "b": 10.48, "c": 14.302}, "sites": [["Y", "4c", 0, 0.1409, 0.25], ["Y", "8f", 0, 0.415, 0.1099], ["Ir", "8f", 0, 0.2998, 0.6019], ["Ge", "4c", 0, 0.8411, 0.25], ["Ge", "8f", 0, 0.1254, 0.0355]], "relaxed_in": "r²SCAN", "starting_structure": "a calculated one from the Materials Cloud three-dimensional crystals database, as copied in the data set Massive Atomic Diversity"}, "ground_state": {"method": "r²SCAN", "program": "dft", "energy_above_hull_meV_per_atom": 0, "magnetic_order": "none"}, "notes_on_the_results": {"notes": ["The cheapest pair that stays exchanged is Ge2–Ir (2.48 Å), whose exchange takes 1.46 eV.", "The mean distance to the atoms that were nearest to each site goes from 2.55 to 2.72 Å with Ir on Ge2's site (2 Ir and 1 Ge, which end at 2.44 to 3.02 Å) and from 2.55 to 2.60 Å with Ge on Ir's site (3 Ge and 1 Ir, which end at 2.44 to 2.73 Å). Those atoms are each site's nearest before the swap, and needn't be so afterwards.", "A learned potential (PET-OMat) gave DFT its first guesses, and found no other low minimum by pushing the atoms around this pair, leaving aside any in which it goes back. Also relaxed: Ge1–Ir (2.58 Å), 0.59 eV higher; Ge2–Ir (2.68 Å), 0.63 eV higher. That comparison is only on the relaxation's coarser k-points. Ir–Y2 (3.11 Å) and Ge1–Y1 (3.00 Å) don't count, since on relaxing one of the two atoms goes back to its own site. Further pairs were relaxed only with that potential, which puts Ge2–Y2 (3.02 Å), Ge2–Y1 (3.07 Å), Ge2–Y2 (3.22 Å) and 6 more higher, though it can misrank them."]}, "run_times": {"this_property": ["The learned potential PET-OMat, relaxations of a supercell with an antisite pair (80 atoms, 14 defect positions): 34 s on 16 vCPUs (AMD EPYC).", "r²SCAN relaxation in a fixed cell, 6 runs (80 atoms, 18 k-points): from 2.2 min (5 steps) to 8.0 min (21 steps) on 16 vCPUs, summing to 24 min.", "r²SCAN single point, 12 runs: from 80 s (16 atoms, 480 k-points) to 9.9 min (80 atoms, 18 k-points, spin-polarised) on 16 vCPUs (Intel Xeon), summing to 69 min.", "r²SCAN single point (16 atoms, 90 k-points): 48 s on 4 vCPUs (Intel Xeon).", "Together these used 25 vCPU-hours.", "Its runs, timed or not, include those on the perfect crystal."]}}